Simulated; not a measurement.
{"formula": "Ta5Mo", "space_group": "C2/m", "property": "relaxed structure and formation energy", "method": {"name": "r²SCAN", "program": "dft", "known_error": "On alloys and other crystals with few anions or none in our tests, it missed measured formation enthalpies by 0.05 eV per atom and volumes by 1.5% on average. Its competing phases and elements may have used any of our builds. Put on one zero, their energies agreed within 0.13 meV per atom in nine of ten, but about one magnetic run in fifty ended in another state."}, "notes": ["A learned potential took the relaxation's first steps, and DFT finished it. No distortion of lower symmetry was looked for, except any that an order of spins or orbitals brings, so the crystal may be unstable against one.", "The values with spin–orbit coupling rest on a further run, with no atom moved. All the others leave it out.", "The hull is built from a list of measured and predicted phases of these elements, in the same method. Most of those were relaxed by a learned potential and then loosely by DFT, which in a few left the potential's cell as it was.", "In our tests the cohesive energies of 22 transition metals missed by 0.4 eV per atom on average, and a compound carries its elements' errors in proportion.", "The states at the Fermi level are averaged over about 0.1 eV.", "A label such as Ta1 counts that element's sites, in the structure's order.", "The formation energy is relative to bcc Ta and bcc Mo."], "values": {"formation_energy_eV_per_atom": -0.07, "energy_above_hull_meV_per_atom": 16, "cohesive_energy_eV_per_atom": 7.64, "band_gap_eV": 0.0, "states_at_fermi_level_per_eV_per_atom": 1.05, "unenhanced_sommerfeld_coefficient_mJ_per_K2_per_mol_of_atoms": 2.48, "density_g_per_cm3": 15.74, "volume_Å3_per_atom": 17.59, "magnetic_order": "none", "formation_energy_with_spin_orbit_eV_per_atom": -0.074, "band_gap_with_spin_orbit_eV": 0.0, "states_at_fermi_level_with_spin_orbit_per_eV_per_atom": 1.07, "dimensions_of_bonding": 3, "is_polar": false, "nearest_neighbours_Å": {"Ta–Mo": 2.76, "Ta–Ta": 2.83}, "neighbours": {"Ta1": "12 Ta (8 at 2.83 to 2.85 and 4 at 3.25 to 3.30 Å) and 2 Mo at 3.30 Å", "Ta2": "2 Mo at 2.81 Å and 12 Ta at 2.85 to 3.39 Å", "Ta3": "3 Mo (2 at 2.76 and 1 at 3.36 Å) and 11 Ta at 2.83 to 3.39 Å", "Mo": "12 Ta (8 at 2.76 to 2.81 and 4 at 3.30 to 3.36 Å) and 2 Mo at 3.25 Å"}, "lowest_mixture_of_other_formulas": [{"formula": "Ta5Mo2", "space_group": "C2/m", "share_of_atoms": 0.583, "formation_energy_eV_per_atom": -0.141, "structure_is_from": "Alexandria"}, {"formula": "Ta", "space_group": "P-42_1m", "share_of_atoms": 0.417, "formation_energy_eV_per_atom": -0.01, "lies_below_the_elements_reference": true, "structure_is_from": "the Materials Project"}], "energy_above_that_mixture_meV_per_atom": 16}, "structure": {"cell": {"a": 10.385, "b": 3.247, "c": 6.592, "beta": 108.29}, "sites": [["Ta", "2a", 0, 0, 0], ["Ta", "4i", 0.3347, 0, 0.1739], ["Ta", "4i", 0.3409, 0, 0.6625], ["Mo", "2c", 0, 0, 0.5]], "relaxed_in": "r²SCAN", "before_relaxation": {"source": "a calculated one from the Alexandria database", "space_group": "C2/m", "cell": {"a": 10.433, "b": 3.266, "c": 6.591, "beta": 108.05}, "sites": [["Ta", "2a", 0, 0, 0], ["Ta", "4i", 0.3349, 0, 0.1731], ["Ta", "4i", 0.3398, 0, 0.663], ["Mo", "2c", 0, 0, 0.5]]}}, "notes_on_the_results": {"notes": ["Another structure of this formula, one from Alexandria in space group P4/mmm, lies 1 meV per atom above the crystal, which counts as a tie, and has nearly the same volume.", "No lower state came from starting with parallel or opposed spins."]}, "run_times": {"relaxation_and_ground_state": ["The learned potential PET-MAD, first guess at the structure, which DFT may not use (6 atoms): 9 s on 4 vCPUs (AMD EPYC).", "r²SCAN single point, 19 runs (6 atoms): from 9 s (288 k-points, light settings) to 21 s (972 k-points) on 4 vCPUs (AMD EPYC), summing to 4.6 min.", "r²SCAN single point (12 atoms, 144 k-points, spin-polarised, light settings): 10 s on 16 vCPUs (AMD EPYC).", "r²SCAN relaxation, 2 runs (6 atoms): 8 s (392 k-points, 6 steps) and 15 s (972 k-points, 5 steps) on 16 vCPUs (AMD EPYC).", "r²SCAN single point with band energies (6 atoms, 480 k-points, bands at 516 k-points): 11 s on 16 vCPUs (AMD EPYC).", "r²SCAN single point with density of states (6 atoms, 225 k-points, 1,800-point k-mesh for the density of states): 8 s on 16 vCPUs (AMD EPYC).", "r²SCAN+SOC single point with density of states (6 atoms, 225 k-points, 1,800-point k-mesh for the density of states): 23 s on 16 vCPUs (AMD EPYC).", "Together these used 39 vCPU-minutes."]}}